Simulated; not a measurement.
{"material": "amorphous Ga₀.₉Hf₀.₁O₁.₅₅ on InP", "family": "amorphous insulators on silicon, germanium and other cubic channels", "design": {"channel": "InP", "host": "Ga", "guest": "Hf", "share": 0.1, "nitrogen": 0}, "what": "one cell of amorphous Ga₀.₉Hf₀.₁O₁.₅₅", "formula": "Ga42Hf5O73", "method": "Quenched from the melt with the learned potential PET-MAD, which also gave the vibrations, and relaxed with its cell in r²SCAN (our DFT code). The gap with vibrations is from one snapshot, so its difference from the gap at rest is noisy. A gap is at Γ. It passes over one filled level for every 20 anions, and up to as many empty ones that are spread over fewer than ten atoms. The optical permittivity is from r²SCAN in VASP.", "check_against_measurements": {"summary": "This method failed its check, against internal photoemission from one group on 12 channels and photoemission from seven groups on silicon. Between channels, a change in the insulator's conduction edge over the channel's valence edge was 0.68 eV off (root mean square), where 0.5 was allowed and predicting no change gives 0.70. A change of insulator was 0.69 eV off for electrons, against 0.64, and 0.87 for holes, against 0.92. Without silica, both were about twice as far off as predicting no change. Against internal photoemission, the conduction edges of insulators other than silica lay 0.5 eV too low on silicon, on average, and 0.5 eV too high on germanium. Barriers for holes were 0.7 eV too high on average, and Al₂O₃'s and HfO₂'s on silicon 0.9 to 2.3 eV too high. Nine of the alloy channels weren't compared, SiGe among them. The channel's gap, which the barrier for electrons subtracts, is unchecked, as are the density, the permittivity and the bonds.", "properties": {}}, "caveats": ["By our own rule, a cell is partly crystallised if its cations' strongest Bragg peak is over half a perfect crystal's. Glassy ones have 0.15 to 0.4 of it, and some lie between.", "The hybrid's gaps of these glasses can miss those of real films by about 2 eV either way. Silica's is 9.9 eV against a measured 8.9 (Afanas'ev and Stesmans, 2000)."], "quench_ps": 14.7, "partly_crystallised": false, "density_g_cm3": 5.607, "optical_permittivity_zz": 3.497, "gap_ev": {"r2scan": 3.005, "hse06": 4.165, "dielectric_dependent_pbe0": 5.268, "dielectric_dependent_pbe0_with_vibrations": 4.856}, "cations": {"Ga": {"anions_around": 4.5, "median_bond_angstrom": 1.884}, "Hf": {"anions_around": 6.6, "median_bond_angstrom": 2.121}}, "largest_force_left_ev_angstrom": 0.031, "structure_from_learned_potential": {"lattice_angstrom": [[11.413, 0.0, 0.0], [0.0, 11.413, 0.0], [0.0, 0.0, 11.413]], "sites_fractional": [["O", 0.4492, 0.2496, 0.0755], ["O", 0.317, 0.0185, 0.5526], ["O", 0.7281, 0.8494, 0.6437], ["O", 0.4135, 0.3496, 0.8805], ["O", 0.4217, 0.8572, 0.7499], ["Ga", 0.7114, 0.2944, 0.7854], ["Ga", 0.5711, 0.8601, 0.6868], ["O", 0.9513, 0.3816, 0.311], ["O", 0.4721, 0.7116, 0.318], ["O", 0.7226, 0.7348, 0.4281], ["O", 0.744, 0.5778, 0.254], ["O", 0.5142, 0.77, 0.5592], ["Ga", 0.3882, 0.0064, 0.4089], ["O", 0.8457, 0.3417, 0.8556], ["Ga", 0.1278, 0.0682, 0.0859], ["O", 0.1852, 0.7845, 0.177], ["Ga", 0.5469, 0.3602, 0.9901], ["O", 0.7335, 0.3787, 0.376], ["O", 0.3526, 0.5701, 0.4933], ["Ga", 0.7158, 0.4846, 0.1253], ["Ga", 0.4205, 0.1149, 0.1747], ["Hf", 0.8025, 0.7546, 0.2645], ["Ga", 0.6417, 0.0464, 0.3271], ["Ga", 0.9832, 0.2558, 0.9171], ["Ga", 0.948, 0.8712, 0.5145], ["O", 0.2769, 0.8122, 0.9192], ["O", 0.6932, 0.3289, 0.0968], ["O", 0.3657, 0.6277, 0.1343], ["Ga", 0.4534, 0.5571, 0.3647], ["O", 0.9282, 0.985, 0.6291], ["Hf", 0.3075, 0.2235, 0.962], ["O", 0.7791, 0.1403, 0.7172], ["O", 0.4114, 0.4234, 0.2875], ["Ga", 0.5153, 0.6649, 0.0632], ["O", 0.8854, 0.8889, 0.3651], ["Ga", 0.3597, 0.2942, 0.3866], ["Hf", 0.3431, 0.0172, 0.7423], ["O", 0.0851, 0.6292, 0.0497], ["O", 0.5706, 0.5281, 0.4722], ["O", 0.7375, 0.9798, 0.042], ["Ga", 0.5744, 0.8037, 0.4087], ["Ga", 0.5547, 0.2035, 0.5656], ["Ga", 0.5621, 0.0821, 0.8405], ["Ga", 0.6162, 0.896, 0.1142], ["O", 0.0822, 0.9388, 0.991], ["Ga", 0.0905, 0.655, 0.2142], ["O", 0.0318, 0.4159, 0.9333], ["O", 0.9207, 0.1417, 0.4324], ["O", 0.6649, 0.1567, 0.4514], ["O", 0.2723, 0.1824, 0.7832], ["Ga", 0.6379, 0.5872, 0.8253], ["O", 0.4266, 0.2889, 0.5281], ["Ga", 0.9755, 0.0233, 0.3358], ["Ga", 0.0391, 0.6798, 0.7142], ["Ga", 0.0539, 0.9214, 0.8251], ["O", 0.4183, 0.1514, 0.3316], ["O", 0.9671, 0.534, 0.7336], ["O", 0.825, 0.5409, 0.5117], ["O", 0.2828, 0.098, 0.0979], ["O", 0.4129, 0.0698, 0.9005], ["Ga", 0.2183, 0.5414, 0.5733], ["Ga", 0.768, 0.6962, 0.5813], ["O", 0.0055, 0.032, 0.1817], ["Ga", 0.7914, 0.9725, 0.7418], ["O", 0.4176, 0.588, 0.7262], ["O", 0.7695, 0.1331, 0.2506], ["O", 0.8896, 0.1502, 0.0094], ["O", 0.637, 0.2035, 0.9106], ["O", 0.2642, 0.5683, 0.8821], ["O", 0.5426, 0.9628, 0.4334], ["Ga", 0.4933, 0.6124, 0.589], ["O", 0.1244, 0.1924, 0.9804], ["O", 0.6552, 0.6062, 0.6651], ["O", 0.25, 0.3909, 0.0569], ["Ga", 0.1034, 0.4017, 0.3507], ["Ga", 0.8922, 0.4939, 0.8842], ["O", 0.0822, 0.9462, 0.4463], ["O", 0.2081, 0.2871, 0.3456], ["Ga", 0.6906, 0.432, 0.5238], ["O", 0.571, 0.059, 0.1662], ["O", 0.3486, 0.9365, 0.2747], ["O", 0.6415, 0.9465, 0.8164], ["O", 0.6722, 0.8852, 0.2699], ["O", 0.5067, 0.093, 0.6821], ["Ga", 0.3678, 0.7128, 0.8359], ["Ga", 0.1566, 0.0251, 0.5611], ["O", 0.5237, 0.6784, 0.8995], ["Ga", 0.95, 0.4652, 0.5901], ["Ga", 0.1708, 0.2624, 0.6923], ["Ga", 0.9042, 0.9632, 0.0308], ["Ga", 0.8559, 0.5044, 0.345], ["O", 0.9318, 0.7352, 0.5961], ["O", 0.6333, 0.4306, 0.8614], ["O", 0.1759, 0.5259, 0.2655], ["Ga", 0.1562, 0.5008, 0.9799], ["Ga", 0.8159, 0.6988, 0.0062], ["O", 0.8448, 0.5387, 0.0416], ["O", 0.6409, 0.3273, 0.6389], ["Ga", 0.3443, 0.4606, 0.792], ["O", 0.9001, 0.9553, 0.8612], ["O", 0.0861, 0.4743, 0.502], ["O", 0.7925, 0.6438, 0.8562], ["O", 0.0427, 0.7623, 0.8494], ["O", 0.9531, 0.6517, 0.2994], ["Ga", 0.801, 0.2359, 0.3757], ["Hf", 0.7302, 0.1595, 0.078], ["O", 0.0245, 0.226, 0.7599], ["O", 0.1127, 0.1789, 0.5663], ["O", 0.4732, 0.8242, 0.0942], ["Ga", 0.1503, 0.7762, 0.0056], ["O", 0.179, 0.675, 0.6451], ["O", 0.1651, 0.9694, 0.7193], ["Ga", 0.353, 0.7895, 0.2071], ["Ga", 0.3091, 0.4805, 0.1753], ["Hf", 0.9275, 0.1699, 0.6187], ["O", 0.2344, 0.4109, 0.6814], ["O", 0.5623, 0.508, 0.0771], ["O", 0.8965, 0.806, 0.0992], ["O", 0.6809, 0.7321, 0.0963], ["O", 0.873, 0.328, 0.5761]]}, "structure_after_r2scan": {"lattice_angstrom": [[11.61, -0.267, 0.283], [-0.267, 11.176, 0.152], [0.283, 0.152, 11.402]], "sites_fractional": [["O", 0.4497, 0.2449, 0.0718], ["O", 0.3186, 0.9999, 0.5591], ["O", 0.7293, 0.866, 0.6251], ["O", 0.4168, 0.3546, 0.88], ["O", 0.4285, 0.8476, 0.7402], ["Ga", 0.7193, 0.288, 0.7821], ["Ga", 0.57, 0.8896, 0.6624], ["O", 0.9522, 0.3786, 0.3242], ["O", 0.4814, 0.7121, 0.3083], ["O", 0.7225, 0.727, 0.4248], ["O", 0.7623, 0.579, 0.2428], ["O", 0.5237, 0.772, 0.5524], ["Ga", 0.3909, 0.9988, 0.4132], ["O", 0.8488, 0.3246, 0.8628], ["Ga", 0.1302, 0.0625, 0.0848], ["O", 0.1912, 0.7943, 0.1619], ["Ga", 0.551, 0.3614, 0.9876], ["O", 0.7357, 0.3821, 0.3851], ["O", 0.35, 0.574, 0.4919], ["Ga", 0.7123, 0.4958, 0.1182], ["Ga", 0.4184, 0.1051, 0.1781], ["Hf", 0.8149, 0.7596, 0.2668], ["Ga", 0.6465, 0.0536, 0.3254], ["Ga", 0.9932, 0.2487, 0.92], ["Ga", 0.9474, 0.8765, 0.521], ["O", 0.2715, 0.829, 0.8921], ["O", 0.6956, 0.3358, 0.0914], ["O", 0.3643, 0.6295, 0.1353], ["Ga", 0.453, 0.5574, 0.3635], ["O", 0.9396, 0.9802, 0.6457], ["Hf", 0.3148, 0.2159, 0.9592], ["O", 0.7845, 0.1333, 0.7185], ["O", 0.4084, 0.4227, 0.2888], ["Ga", 0.5142, 0.666, 0.06], ["O", 0.8886, 0.8914, 0.3729], ["Ga", 0.3575, 0.29, 0.3945], ["Hf", 0.3284, 0.9856, 0.762], ["O", 0.0869, 0.6311, 0.0514], ["O", 0.5622, 0.5205, 0.4704], ["O", 0.7342, 0.9852, 0.0406], ["Ga", 0.5815, 0.8025, 0.3986], ["Ga", 0.5555, 0.1964, 0.566], ["Ga", 0.5597, 0.0696, 0.8425], ["Ga", 0.6171, 0.8944, 0.1179], ["O", 0.0763, 0.9424, 0.9834], ["Ga", 0.0967, 0.6597, 0.213], ["O", 0.0313, 0.412, 0.9449], ["O", 0.9222, 0.1433, 0.4386], ["O", 0.6693, 0.1559, 0.453], ["O", 0.2808, 0.1695, 0.7818], ["Ga", 0.6378, 0.5954, 0.8218], ["O", 0.4268, 0.275, 0.5322], ["Ga", 0.9832, 0.0305, 0.3407], ["Ga", 0.0315, 0.683, 0.7163], ["Ga", 0.0332, 0.9239, 0.8179], ["O", 0.4087, 0.1494, 0.333], ["O", 0.952, 0.5354, 0.7409], ["O", 0.8272, 0.5435, 0.5129], ["O", 0.2824, 0.091, 0.1018], ["O", 0.4104, 0.0601, 0.9019], ["Ga", 0.2179, 0.5432, 0.5806], ["Ga", 0.7629, 0.7037, 0.5814], ["O", 0.0075, 0.0335, 0.1856], ["Ga", 0.7855, 0.964, 0.749], ["O", 0.4082, 0.5908, 0.7185], ["O", 0.7753, 0.1462, 0.2484], ["O", 0.8951, 0.1464, 0.0162], ["O", 0.635, 0.1965, 0.909], ["O", 0.2625, 0.5723, 0.8849], ["O", 0.5423, 0.9624, 0.4282], ["Ga", 0.4929, 0.6133, 0.5846], ["O", 0.1337, 0.1925, 0.9791], ["O", 0.6515, 0.596, 0.6572], ["O", 0.2491, 0.39, 0.0626], ["Ga", 0.1024, 0.4016, 0.3633], ["Ga", 0.8975, 0.4774, 0.8904], ["O", 0.0841, 0.952, 0.4468], ["O", 0.2081, 0.2917, 0.356], ["Ga", 0.6837, 0.4408, 0.53], ["O", 0.5741, 0.0657, 0.1719], ["O", 0.3572, 0.9344, 0.2742], ["O", 0.6355, 0.9343, 0.8168], ["O", 0.6813, 0.8882, 0.2683], ["O", 0.5178, 0.0657, 0.6764], ["Ga", 0.3696, 0.7115, 0.8332], ["Ga", 0.1642, 0.0217, 0.5617], ["O", 0.5097, 0.6644, 0.8978], ["Ga", 0.9443, 0.4715, 0.5935], ["Ga", 0.1819, 0.2505, 0.6959], ["Ga", 0.8995, 0.9723, 0.0336], ["Ga", 0.8579, 0.5054, 0.3464], ["O", 0.9265, 0.7352, 0.602], ["O", 0.6474, 0.4338, 0.8601], ["O", 0.1731, 0.5282, 0.2671], ["Ga", 0.1564, 0.4984, 0.9913], ["Ga", 0.8024, 0.7221, 0.986], ["O", 0.8321, 0.5573, 0.0124], ["O", 0.6402, 0.3201, 0.6428], ["Ga", 0.3406, 0.461, 0.7966], ["O", 0.8862, 0.9464, 0.8692], ["O", 0.0861, 0.4756, 0.5115], ["O", 0.7638, 0.6994, 0.8374], ["O", 0.0339, 0.7607, 0.8536], ["O", 0.96, 0.6583, 0.3018], ["Ga", 0.8094, 0.2417, 0.3796], ["Hf", 0.7296, 0.1653, 0.0771], ["O", 0.0322, 0.2173, 0.7645], ["O", 0.1219, 0.1765, 0.568], ["O", 0.4737, 0.8327, 0.0837], ["Ga", 0.145, 0.7844, 0.9913], ["O", 0.1712, 0.6772, 0.6463], ["O", 0.1572, 0.9631, 0.7199], ["Ga", 0.3532, 0.7922, 0.197], ["Ga", 0.3065, 0.4759, 0.1813], ["Hf", 0.9368, 0.1694, 0.623], ["O", 0.2335, 0.4091, 0.6899], ["O", 0.5607, 0.5071, 0.0784], ["O", 0.8855, 0.812, 0.0961], ["O", 0.6704, 0.7317, 0.0899], ["O", 0.8751, 0.3257, 0.5917]]}, "run_times": ["r²SCAN and HSE06 on the channel's crystal in our DFT code (8 atoms): 28 s on 16 vCPUs (AMD EPYC).", "melt, quench and vibrations of the glass with PET-MAD, 6 runs (120 atoms): 2,593 to 2,874 s each on 4 vCPUs (AMD EPYC).", "r²SCAN relaxation of the glass in our DFT code, 6 runs (120 atoms): 208 to 909 s each on 16 vCPUs (AMD EPYC, Intel Xeon).", "levels of the glass in our DFT code, once with HSE06 and twice with dielectric-dependent PBE0, 6 runs (120 atoms): 415 to 1,217 s each on 16 vCPUs (AMD EPYC, Intel Xeon).", "melt and quench of the insulator on the channel with PET-MAD, 10 runs (263 atoms): 613 to 1,457 s each on 16 vCPUs (AMD EPYC, Intel Xeon).", "r²SCAN relaxation of the stack in our DFT code, 10 runs (263 atoms): 248 to 883 s each on 16 vCPUs (AMD EPYC, Intel Xeon)."]}